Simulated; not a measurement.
{"formula": "Ti4NbN", "space_group": "C2/c", "property": "plasma frequency and Fermi velocity", "method": {"name": "r²SCAN", "program": "The DFT code and BoltzTraP2 26.3.1", "known_error": "In our tests on 28 metals, its plasma frequencies missed the measured ones by 13% in the median and were mostly too high, most of all in the magnets Fe and FeSn, at 1.7 and 2.6 times the measured."}, "notes": ["BoltzTraP2 interpolated the bands from 7958 irreducible k-points. The sums over the Fermi surface are at 300 K, without spin–orbit coupling. The plasma frequency is Drude's, unscreened. All electrons are taken to have one mean free path λ, which isn't calculated. Correlations that make electrons heavier are left out."], "structure": {"cell": {"a": 13.322, "b": 4.87, "c": 5.698, "beta": 98.61}, "sites": [["Ti", "8f", 0.1085, 0.0438, 0.9663], ["Ti", "8f", 0.1985, 0.4529, 0.6977], ["Nb", "4e", 0, 0.4701, 0.25], ["N", "4c", 0.25, 0.25, 0]], "relaxed_in": "r²SCAN", "starting_structure": "a calculated one from the Alexandria database"}, "values": {"plasma_frequency_eV": 2.23, "rms_fermi_velocity_1e5_m_per_s": 2.02, "resistivity_times_mean_free_path_1e-16_ohm_m2": 21.7, "lowest_plasma_frequency_eV": 2.02, "highest_plasma_frequency_eV": 2.56, "resistivity_times_mean_free_path_along_best_axis_1e-16_ohm_m2": 16.8, "resistivity_times_mean_free_path_along_worst_axis_1e-16_ohm_m2": 26.4}, "ground_state": {"method": "r²SCAN", "program": "dft", "energy_above_hull_meV_per_atom": 60, "magnetic_order": "none"}, "notes_on_the_results": {"notes": ["The plasma frequency is 2.56 eV at 10° from c, 2.07 at 10° from the normal to the bc plane and 2.02 along b, with a root mean square of 2.23. On their own k-mesh, these sums have 0.71 states per eV and atom at the Fermi level.", "The resistivity times λ is 16.8 × 10⁻¹⁶ Ω m² at 10° from c, 24.7 at 10° from the normal to the bc plane and 26.4 along b, with a harmonic mean of 21.7."]}, "run_times": {"this_property": ["r²SCAN single point with band energies, 14 runs (12 atoms, 240 k-points): from 13 s (bands at 119 k-points) to 52 s (bands at 1,591 k-points) on 16 vCPUs (AMD EPYC), summing to 7.6 min.", "BoltzTraP2, band interpolation and Boltzmann transport, 4 runs (12 atoms, 9 bands): from 3 s (119 irreducible k-points) to 28 s (2,482 irreducible k-points) on 4 vCPUs (AMD EPYC), summing to 39 s.", "BoltzTraP2, band interpolation and Boltzmann transport (12 atoms, 9 bands, 7,958 irreducible k-points): 3.4 min on 32 vCPUs (AMD EPYC).", "Together these used 3.8 vCPU-hours."]}}